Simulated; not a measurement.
{"formula": "TiAuZn", "space_group": "P-62m", "property": "orbital make-up of the electronic states", "method": {"name": "r²SCAN, with Löwdin's projections of the states", "program": "our DFT code", "known_error": "In our tests on 61 crystals, our DFT code and VASP agreed within 0.05 eV on a centre and 1 point on a share nine times in ten, but another choice of orbitals often changes a share by 10 to 60% of itself, and typically moves a centre by 0.1 eV, or by 0.3 for an early metal's d and 0.7 for a metal's p."}, "notes": ["Our DFT code projects the states on free atoms' orbitals, made orthogonal by Löwdin's method, and our own script averages over energy, so counts and shares are approximate.", "A shell's centre is the mean energy of the middle 80% of its filled states, over all its element's atoms, and its marks are the means around their 10% and 90% points. Its count includes its share of the bonds, so a formally empty shell has one too.", "In our tests against measurement (in arXiv:1505.05245 and arXiv:2007.11150), r²SCAN put the d states of Zn and Cd 1.6 to 3.2 eV too high.", "Energies are from the Fermi level, and states are counted down to −12 eV, or −17 for Ti 3d and Zn 3d. A shell may have gaps between its marks, so its centre is a mean and needn't be a level. Weight in a distant band can pull a mark far out, and the centre too.", "Densities of states are of both spins, and are converged to about 5%, except beside narrow peaks and in dips. Those at the Fermi level are averaged over about 0.1 eV, so beside a steep edge they take in its tail.", "The rest of the states lies in shells that aren't named, such as most elements' outer s, or in no orbital, as between the atoms. Most metals' empty p shells aren't projected on, so their neighbours' counts and shares take in part of that weight.", "These states are calculated without spin–orbit coupling, which would split Au 5d.", "The remaining notes are on the crystal's structure and ground state.", "r²SCAN can give a metal moments that are too large, or that the real one lacks, and can choose the wrong order."], "caution": "The crystal's structure or ground state is in some doubt; see the notes after the results.", "structure": {"cell": {"a": 7.423, "c": 3.031}, "sites": [["Ti", "3f", 0.3751, 0, 0], ["Au", "1a", 0, 0, 0], ["Au", "2d", "1/3", "2/3", 0.5], ["Zn", "3g", 0.7083, 0, 0.5]], "relaxed_in": "r²SCAN", "starting_structure": "a calculated one, made by putting other elements into a structure from the Materials Project or the Crystallography Open Database and relaxing it with the learned potential PET-OMat"}, "values": {"filled_shells": {"Ti 3d": {"electrons_per_atom": 3.0, "centre_eV": -1.65, "lower_mark_eV": -5.7, "upper_mark_eV": -0.3}, "Au 5d": {"electrons_per_atom": 9.6, "centre_eV": -5.39, "lower_mark_eV": -6.9, "upper_mark_eV": -4.0}, "Zn 3d": {"electrons_per_atom": 10.0, "centre_eV": -7.4, "lower_mark_eV": -7.7, "upper_mark_eV": -6.3}}, "states_at_the_fermi_level_per_eV_per_atom": 0.35, "mean_states_per_eV_per_atom_in_ranges_from_the_fermi_level": {"−1.5 to 0 eV": 0.68, "−0.3 to 0 eV": 0.56, "0 to 0.3 eV": 0.25, "0 to 1.5 eV": 0.86}, "shares_at_the_fermi_level_percent": {"Ti 3d": 67, "Au 5d": 6, "the rest": 26}, "states_at_the_fermi_level_per_eV_per_atom_of_its_element": {"Ti 3d": 0.7, "Au 5d": 0.066, "Zn 3d": 0.005}}, "ground_state": {"method": "r²SCAN", "program": "our DFT code", "energy_above_hull_meV_per_atom": 13, "magnetic_order": "ferrimagnetic", "kind_of_order_is_decided_in_this_method": false}, "notes_on_the_results": {"notes": ["Within 1.5 eV of the Fermi level the density of states, per eV and atom and averaged over about 0.1 eV, is highest (1.53) at +1.45 eV. Within 1.5 eV of the Fermi level it is lowest (0.17) at +0.35 eV.", "The remaining notes are on the crystal's structure and ground state.", "The crystal lies 13 meV per atom above another structure of this formula, one built by analogy with a form of CeAuZn, in space group P6_3/mmc.", "The magnetic order is undecided, since most of the net moment is that of Ti spins, alone or in chains or layers, on which the other spins' couplings largely cancel, and no order was obtained that differs only in that these alternate."]}, "run_times": {"this_property": ["Our DFT code, r²SCAN single point with density of states (9 atoms, 432 k-points, 2,200-point k-mesh for the density of states, spin-polarised): 1.8 min on 16 vCPUs (AMD EPYC)."]}}